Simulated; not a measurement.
{"formula": "SrSe", "space_group": "Fm-3m", "property": "the gap in a hybrid whose share of exact exchange follows the crystal's screening", "method": {"name": "a dielectric-dependent hybrid, starting from the crystal as relaxed in r²SCAN+rVV10", "program": "dft", "run_in": "DD-r²SCANH with spin–orbit coupling", "in_general": "DD-r²SCANH is r²SCAN with a share 1/ε∞ of exact exchange at every range. Elements beyond Ni bring spin–orbit coupling, except beside some lanthanides. Zero-point motion, narrowing wide gaps by up to 1 eV, is omitted. Allowing for both, over 39 solids (Riemelmoser et al., 2026, Nat. Commun. 17, 8323) its mean error was 0.1 eV for gaps under 4.5 eV and 0.4 above. HSE06 rivals it only below 2 eV. The DFT code gives the permittivity and the levels, and our own scripts find the band edges among them.", "caveats": ["This hybrid has no fitted number, but its authors chose r²SCAN as its base by agreement with measured band gaps, and this crystal may have been among those compared."]}, "notes": ["That share is the inverse of the electronic permittivity, which by perturbation theory in r²SCAN is 4.72."], "structure": {"cell": {"a": 6.242}, "sites": [["Sr", "4a", 0, 0, 0], ["Se", "4b", 0.5, 0.5, 0.5]], "relaxed_in": "r²SCAN+rVV10", "starting_structure": "a measured one from the Crystallography Open Database"}, "values": {"band_gap_by_DD-r²SCANH_in_eV": 3.66, "excess_of_the_least_direct_gap_over_the_band_gap_by_DD-r²SCANH_in_eV": 0.66, "electronic_permittivity_by_r²SCAN": 4.72}, "notes_on_the_results": {"notes": ["The DFT code calculated the crystal as relaxed in r²SCAN+rVV10, with no atom moved, in the dielectric-dependent hybrid DD-r²SCANH, which here is r²SCAN with 21.2% exact exchange at every range.", "Band gap in DD-r²SCANH, with spin–orbit coupling: 3.66 eV, indirect, from Γ to X. The least direct gap is 4.32 eV, at X. Without the coupling the band gap is 3.80 eV."]}, "run_times": {"this_calculation": ["r²SCAN DFPT permittivity and Born charges with their ground state (2 atoms, 5×5×5 k-mesh, 6×6×6 k-mesh for the field's response in a reduced basis): 19 s on 4 vCPUs (Intel Xeon).", "r²SCAN-based global hybrid single point with band energies (2 atoms, 5×5×5 k-mesh, bands at 1 k-point): 11 s on 16 vCPUs (Intel Xeon).", "r²SCAN+SOC single point with band energies (2 atoms, 5×5×5 k-mesh, with a search for the band edges over many further k-points): 26 s on 4 vCPUs (Intel Xeon).", "r²SCAN-based global hybrid+SOC single point with band energies (2 atoms, 5×5×5 k-mesh, bands at 1 k-point): 30 s on 16 vCPUs (Intel Xeon).", "Together these used 14 vCPU-minutes."]}}